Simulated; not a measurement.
{"formula": "Mg2Mn3CrS8", "space_group": "C2/m", "property": "lattice thermal conductivity", "of": {"temperature_K": 300}, "method": {"name": "the phonons' Boltzmann equation by relaxation times, with three-phonon and isotope scattering but none by electrons or spins, and wave-like tunnelling between branches, on forces from r²SCAN", "program": "The DFT code and phono3py 4.13, with our own scripts for the force constants", "known_error": "In our tests near 300 K, some in PBEsol, crystals that were too anharmonic for this method or had imaginary modes came out at 0.3 to 4 times the measured value."}, "notes": ["The crystal is taken as perfectly ordered, and any mixing of its elements on one kind of site, as in a solid solution, would usually lower the conductivity, and greatly if their masses differ widely.", "An element's sites are numbered in the order in which the structure lists them.", "The supercells' electrons are smeared by 0.2 eV, which weakens any anomaly that comes from the Fermi surface.", "Wavevectors q are in the reciprocal axes of the conventional cell.", "The remaining notes are on the crystal's structure and ground state.", "Without a U, r²SCAN can turn an insulating sulfide or selenide with moments into a metal, as r²SCAN did GaV₄S₈ in our tests, though most such metals had no gap in HSE06 either.", "r²SCAN can give a metal moments that are too large, or that the real one lacks, and can choose the wrong order."], "caution": "Some of these results are doubtful; see the notes after them.", "values": {"conductivity_W_per_m_K": null}, "structure": {"cell": {"a": 12.225, "b": 7.404, "c": 7.426, "beta": 127.06}, "sites": [["Mg", "4i", 0.3752, 0, 0.1251], ["Mn", "2a", 0, 0, 0], ["Mn", "4f", 0.25, 0.25, 0.5], ["Cr", "2c", 0, 0, 0.5], ["S", "4i", 0.2388, 0, 0.2609], ["S", "4i", 0.2463, 0, 0.7179], ["S", "8j", 0.0078, 0.2217, 0.2663]], "relaxed_in": "r²SCAN", "starting_structure": "a calculated one from the Materials Project"}, "ground_state": {"method": "r²SCAN", "program": "dft", "energy_above_hull_meV_per_atom": 56, "magnetic_order": "ferrimagnetic", "kind_of_order_is_decided_in_this_method": false}, "notes_on_the_results": {"notes": ["The conductivity isn't settled, since the fitted force constants give imaginary phonons, among them a long sound wave of 9i cm⁻¹ at q = (1/6, 0, −1/6) (in the Brillouin zone of C2/m), moving the atoms mostly along b, with 50% of its kinetic energy on S (25% on S3 and 13% on S1), 30% on Mn (19% on Mn2 and 11% on Mn1) and 10% on Cr, which may be the fit's error or a real instability.", "With the imaginary modes simply left out, phono3py gives 4.2 W/(m K) at 300 K, as a mean over directions, with principal values from 4.0 to 4.4. That is by relaxation times and tunnelling, and without four-phonon scattering. It may be far off, and counts as no value. In our test in DFT, five real crystals with modes of up to 110i cm⁻¹ came out at 0.3 to 1.9 times their measured conductivities.", "The forces are those of the ferrimagnetic state that was calculated, at 0 K. Heat that the spins carry is left out, and so is their scattering of phonons. That scattering would lower the lattice's part, above all where the spins are disordered. In r²SCAN the crystal has no gap, or one of under 0.1 eV. Heat that electrons carry, which is most of a good metal's, is left out, and so is their scattering of phonons. In our test, InAs, InSb and black phosphorus, whose calculated gaps are under 0.1 eV, came within 13% of their measured conductivities. Cu, TiC and θ-TaN came within 15% of the lattice's part in published calculations that have that scattering, but W was 4 times as high. Al was about 2 to 3.5 times as high as published even without it. TiN, HfN, TaC and NbC, which were checked for their high values, were 4 to 9 times as high as published lattice parts.", "Its harmonic spectrum, by frozen waves, leaves it unsettled whether any mode is imaginary. The lowest came out at 25i cm⁻¹ at q = (2/5, 0, −2/5).", "The remaining notes are on the crystal's structure and ground state.", "The crystal's relaxation began in space group R-3m with 14 atoms in the primitive cell, and didn't keep that symmetry.", "The magnetic order is undecided, since the runs disagree on how the lowest states rank.", "Against the structure on which the magnetic orders were first compared, the lowest one's relaxation strains the crystal by up to 5.1% and shifts atoms by up to 0.13 Å."]}, "run_times": {"this_property": ["Drawing of randomly displaced supercells: 2 s on 4 vCPUs (AMD EPYC).", "r²SCAN single point, 104 runs (spin-polarised): from 28 s (42 atoms, 24 k-points) to 2.7 min (70 atoms, 40 k-points) on 16 vCPUs (AMD EPYC), summing to 1.7 h.", "phono3py, harmonic phonons, after a fit of force constants to given forces (14 atoms, 490 q-points): 72 s on 16 vCPUs (AMD EPYC).", "phono3py, phonon Boltzmann transport by relaxation times with three-phonon scattering, after a fit of force constants to given forces (14 atoms, 490 q-points): 4.0 min on 16 vCPUs (AMD EPYC).", "Together these used 28 vCPU-hours."]}}